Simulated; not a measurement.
{"formula": "Li4CoIrO6", "space_group": "C2", "property": "Bader charges", "method": {"name": "r²SCAN+U (U = 2.3 eV on Co), with Bader's analysis of the density", "program": "our DFT code", "known_error": "In our tests on over 100 crystals, our DFT code's and VASP's mean charges of an element differed by 0.01 e in the median, and by about 0.3 e at most, in perchlorates, where our DFT code's match a calculation with all the electrons."}, "notes": ["Sites are numbered by element in the order of the structure's list, and are given only where an element's atoms differ by 0.05 e or more.", "A Bader charge is not an oxidation state: in a salt it's usually smaller, and in an alloy it also counts how the atoms share the space.", "Our own script averages the atoms' charges, and gives any maximum of the density on a bond between two like atoms of a non-metal or metalloid to those atoms.", "The values leave out spin–orbit coupling.", "The remaining notes are on the crystal's structure and ground state.", "The ground state's two gaps alone don't show whether spin–orbit coupling has inverted the bands.", "With spin–orbit coupling a gap in r²SCAN+U is usually too narrow, unless the bands are inverted, so it needn't be nearer the real one than the gap without.", "The magnetic orders were compared without spin–orbit coupling, which is strong on Ir, and can change which is lowest.", "r²SCAN+U can choose the wrong magnetic order, or give one to a crystal that really has none."], "caution": "The crystal's structure or ground state is in some doubt; see the notes after the results.", "structure": {"cell": {"a": 4.979, "b": 8.768, "c": 5.003, "beta": 108.84}, "sites": [["Li", "2a", 0, 0, 0], ["Li", "2a", 0, 0.3247, 0], ["Li", "2a", 0, 0.6852, 0], ["Li", "2b", 0, 0.1742, 0.5], ["Co", "2b", 0, 0.8344, 0.5], ["Ir", "2b", 0, 0.5041, 0.5], ["O", "4c", 0.2215, 0.6734, 0.7299], ["O", "4c", 0.2504, 0.4907, 0.2757], ["O", "4c", 0.2564, 0.3425, 0.7303]], "relaxed_in": "r²SCAN+U (U = 2.3 eV on Co)", "starting_structure": "a calculated one from the Open Quantum Materials Database"}, "values": {"mean_charges_e": {"Li": 0.9, "Co": 1.49, "Ir": 1.99, "O": -1.18}, "charges_of_unlike_sites_e": {"O1": -1.18, "O2": -1.14, "O3": -1.22}, "mean_basin_volumes_Å3": {"Li": 2.9, "Co": 7.2, "Ir": 11.1, "O": 12.3}}, "ground_state": {"method": "r²SCAN+U", "program": "our DFT code", "energy_above_hull_meV_per_atom": 24, "magnetic_order": "antiferromagnetic"}, "notes_on_the_results": {"notes": ["The remaining notes are on the crystal's structure and ground state.", "The crystal has moments on Ir, which has no U, and in our tests on such compounds the gap in r²SCAN+U was typically a third of HSE06's."]}, "run_times": {"this_property": ["Our DFT code, r²SCAN+U single point with Bader charges (24 atoms, 210 k-points, spin-polarised): 5.4 min on 16 vCPUs (Intel Xeon)."]}}